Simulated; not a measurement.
{"formula": "NaMn3Br8", "space_group": "C2/m", "property": "magnetic ground state among collinear orders", "method": {"name": "r²SCAN+U+rVV10 (U = 1.7 eV on Mn)", "program": "dft", "known_error": "On oxides and halides with a U in our tests, it told rightly whether a magnet has a net moment or is an antiferromagnet in 158 of 184, missed measured ordered moments by 0.3 μB on average, and gave an order to 10 of 11 that really have none. Its competing phases and elements may have used any of our builds. Put on one zero, their energies agreed within 0.13 meV per atom in nine of ten, but about one magnetic run in fifty ended in another state."}, "notes": ["The moments are spins alone, and a site's is that within a sphere whose radius is about 0.4 of its atom's shortest bond.", "A label such as Mn1 counts that element's sites, in the structure's order.", "The polarisation is averaged over about 0.1 eV."], "caution": "Some of these results are doubtful; see the notes after them.", "values": {"magnetic_order": "ferromagnetic", "kind_of_order_is_decided_in_this_method": true, "net_moment_μB_per_formula_unit": 14.0, "magnetisation_T": 0.5, "site_moments_μB": {"Mn1": 4.27, "Mn2": 4.49, "Br2": 0.04, "Br3": -0.03}, "spin_polarisation_at_fermi_level_percent": 100, "whole_band_gap_of_the_insulating_spin_eV": 3.79, "list_of_orders": [{"order": "parallel spins", "energy_meV_per_magnetic_atom": 0}, {"order": "spins opposed in none of the Mn2–Mn2 pairs at 3.87 Å, half of the Mn1–Mn2 pairs at 3.91 Å, half at 6.50 Å and all of the Mn2–Mn2 pairs at 6.68 Å", "energy_meV_per_magnetic_atom": 5.6}, {"order": "spins opposed in none of the Mn2–Mn2 pairs at 3.87 Å, none of the Mn1–Mn2 pairs at 3.91 Å, half at 6.50 Å and half of the Mn2–Mn2 pairs at 6.68 Å", "energy_meV_per_magnetic_atom": 7.5}, {"order": "spins opposed in all of the Mn2–Mn2 pairs at 3.87 Å, half of the Mn1–Mn2 pairs at 3.91 Å, half at 6.50 Å and all of the Mn2–Mn2 pairs at 6.68 Å", "energy_meV_per_magnetic_atom": 7.6}]}, "structure": {"cell": {"a": 13.6, "b": 7.735, "c": 7.449, "beta": 124.29}, "sites": [["Na", "2a", 0, 0, 0], ["Mn", "2b", 0, 0.5, 0], ["Mn", "4e", 0.25, 0.25, 0], ["Br", "4i", 0.2519, 0, 0.2417], ["Br", "4i", 0.249, 0, 0.7463], ["Br", "8j", 0.0072, 0.2724, 0.758]], "relaxed_in": "r²SCAN+U+rVV10 (U = 1.7 eV on Mn)", "starting_structure": "a calculated one from the Alexandria database"}, "ground_state": {"method": "r²SCAN+U+rVV10", "program": "dft", "energy_above_hull_meV_per_atom": 41}, "notes_on_the_results": {"notes": ["By their coarse meshes of k-points, the list's energies can be several meV off.", "This is the lowest state found from 16 collinear starts. The list's distances and energies, per Mn, are from rougher runs with fewer k-points, on the structure relaxed from parallel spins. With the two compared states relaxed and with the full k-points, the best other state lies 4.4 meV per Mn higher. The list leaves out further states, from +7.8 up.", "The electrons with a U may settle in several states, and this is the lowest that a search found in this cell.", "The ground state's Fermi level lies about 0.4 eV below a gap of about 2.8 eV, with 1 hole between them for every 12 atoms. It is a half-metal, with its gap in the minority spin.", "The crystal comes out as a metal with its U, which suits insulators: a U favours moments, and an order of charges or orbitals that would open a gap can be missed."]}}